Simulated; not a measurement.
{"formula": "CsCaAsS4", "space_group": "P2_1/m", "property": "relaxed structure and formation energy", "method": {"name": "r²SCAN+rVV10", "program": "dft"}, "notes": ["A learned potential took the relaxation's first steps, and DFT finished it. No distortion of lower symmetry was looked for, except any that an order of spins or orbitals brings, so the crystal may be unstable against one.", "The hull is built from a list of measured and predicted phases of these elements, in the same method. Most of those were relaxed by a learned potential and then loosely by DFT, which in a few left the potential's cell as it was.", "A label such as S1 counts that element's sites, in the structure's order.", "The formation energy is relative to bcc Cs, fcc Ca, grey As and orthorhombic S₈.", "Our list of phases has no other structure of this formula, so none was compared.", "The gap in r²SCAN+rVV10 is typically 20 to 30% too narrow, by our tests."], "values": {"formation_energy_eV_per_atom": -1.199, "energy_above_hull_meV_per_atom": 0, "cohesive_energy_eV_per_atom": 3.82, "band_gap_eV": 2.35, "gap_is_direct": false, "least_direct_gap_eV": 2.44, "density_g_per_cm3": 3.2, "volume_Å3_per_atom": 27.89, "magnetic_order": "none", "dimensions_of_bonding": 3, "is_polar": false, "nearest_neighbours_Å": {"As–S": 2.16, "Ca–S": 2.84, "Cs–S": 3.41}, "neighbours": {"Cs": "9 S (8 at 3.41 to 3.63 and 1 at 4.21 Å) [2 more S at 4.81 Å]", "Ca": "8 S (6 at 2.84 to 2.94 and 2 at 3.58 Å) [1 more S at 3.99 Å]", "As": "4 S (2 at 2.16 and 2 at 2.17 Å) [AsS₄ tetrahedron, angles 104 to 112°]", "S1": "1 As at 2.16 Å, 1 Ca at 2.88 Å and 4 Cs (2 at 3.59, 1 at 3.61 and 1 at 4.21 Å)", "S2": "1 As at 2.16 Å, 3 Ca (1 at 2.84 and 2 at 3.58 Å) and 1 Cs at 3.41 Å", "S3": "1 As at 2.17 Å, 2 Ca at 2.92 and 2.94 Å and 2 Cs at 3.61 and 3.63 Å"}, "shortest_distances_of_other_pairs_Å": {"Ca–As": 3.4, "Cs–As": 3.96}, "lowest_mixture_of_other_formulas": [{"formula": "CsAsS3", "space_group": "P2_1", "share_of_atoms": 0.714, "formation_energy_eV_per_atom": -0.67, "structure_is_by_analogy": true}, {"formula": "CaS", "space_group": "Fm-3m", "share_of_atoms": 0.286, "formation_energy_eV_per_atom": -2.485, "structure_is_from": "the Materials Project"}], "energy_above_that_mixture_meV_per_atom": -10}, "structure": {"cell": {"a": 6.524, "b": 6.801, "c": 9.292, "beta": 108.73}, "sites": [["Cs", "2e", 0.232, 0.25, 0.4354], ["Ca", "2e", 0.2672, 0.25, 0.9523], ["As", "2e", 0.7059, 0.25, 0.8298], ["S", "2e", 0.8992, 0.25, 0.6797], ["S", "2e", 0.9107, 0.25, 0.0641], ["S", "4f", 0.5093, 0.4979, 0.2075]], "relaxed_in": "r²SCAN+rVV10", "before_relaxation": {"source": "a calculated one from the Alexandria database", "space_group": "P2_1/m", "cell": {"a": 6.685, "b": 6.934, "c": 9.463, "beta": 107.62}, "sites": [["Cs", "2e", 0.2346, 0.25, 0.4352], ["Ca", "2e", 0.2687, 0.25, 0.9523], ["As", "2e", 0.7145, 0.25, 0.8352], ["S", "2e", 0.9092, 0.25, 0.6868], ["S", "2e", 0.9152, 0.25, 0.0642], ["S", "4f", 0.4986, 0.5012, 0.2015]]}}, "notes_on_the_results": {"notes": ["Through its 8 S, Ca shares edges with 4 Ca and 4 As, and corners with 2 Ca. Through its 4 S, As shares edges with 4 Ca. That count leaves out Cs.", "The relaxed crystal is itself among the listed phases, one from Alexandria.", "No moments survive from a start with parallel spins.", "The band gap is indirect, from Γ to the zone-boundary point k = (0.5, 0, 0). The least direct gap lies at a point near k = (0.42, 0, 0.06). Here k is in the reciprocal axes of the conventional cell."], "on_the_method": {"known_error": "On compounds with a large volume per atom in our tests, it missed measured formation enthalpies by 0.06 eV per atom and volumes by 1.7% on average. Its competing phases and elements may have used any of our builds. Put on one zero, their energies agreed within 0.13 meV per atom in nine of ten, but about one magnetic run in fifty ended in another state."}}, "run_times": {"relaxation_and_ground_state": ["The learned potential PET-MAD, first guess at the structure, which DFT may not use (14 atoms): 14 s on 4 vCPUs (AMD EPYC).", "r²SCAN+rVV10 single point (14 atoms, 24 k-points, spin-polarised): 25 s on 4 vCPUs (Intel Xeon).", "r²SCAN+rVV10 single point (14 atoms, 96 k-points): 8 s on 16 vCPUs (AMD EPYC).", "r²SCAN+rVV10 relaxation (14 atoms, 24 k-points, 6 steps): 12 s on 16 vCPUs (Intel Xeon).", "r²SCAN+rVV10 single point with band energies, 2 runs (14 atoms, 24 k-points): 15 s (bands at 43 k-points) and 17 s (bands at 85 k-points) on 16 vCPUs (Intel Xeon).", "r²SCAN+rVV10 single point with band energies (14 atoms, 24 k-points, bands at 10 k-points): 14 s on 4 vCPUs (Intel Xeon).", "Together these used 17 vCPU-minutes."]}}